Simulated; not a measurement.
{"formula": "MgCuBi", "space_group": "P6_3mc", "property": "electric field gradients and quadrupole couplings", "method": {"name": "r²SCAN", "program": "dft", "known_error": "In our tests on 74 crystals, 83 quadrupole couplings of various elements lay typically 10% from the measured ones, and within 25% four times in five, though small ones can be far off."}, "notes": ["The gradients are for atoms at rest. Vzz is the tensor's principal value of largest size. A coupling is the size of eQVzz/h, for the isotope's tabulated quadrupole moment Q (Stone, IAEA, INDC(NDS)-0833, 2021, and for Bi arXiv:2503.19488). The gradients are calculated with harder PAW data than usual, which can change the gradients at elements other than Bi by about a tenth.", "Spin–orbit coupling is left out, which can move the gradients at and beside Bi. In our tests it moved some heavy elements' by next to nothing, and Bi's in Bi₂Se₃ by over half."], "caution": "Some of these results are doubtful; see the notes after them.", "structure": {"cell": {"a": 4.447, "c": 7.482}, "sites": [["Mg", "2a", 0, 0, 0], ["Cu", "2b", "1/3", "2/3", 0.1183], ["Bi", "2b", "1/3", "2/3", 0.7525]], "relaxed_in": "r²SCAN", "starting_structure": "a calculated one from the Open Quantum Materials Database"}, "values": {"sites": {"Mg": {"Vzz_1e21_V_per_m2": 0.98, "asymmetry": 0.0, "isotope": "25Mg", "quadrupole_coupling_size_MHz": 4.72, "highest_NQR_line_MHz": 1.42}, "Cu": {"Vzz_1e21_V_per_m2": -0.37, "asymmetry": 0.0, "isotope": "63Cu", "quadrupole_coupling_size_MHz": 1.94, "highest_NQR_line_MHz": 0.971}, "Bi": {"Vzz_1e21_V_per_m2": 12.7, "asymmetry": 0.0, "Vzz_axis": "along c (towards a neighbouring Cu)", "isotope": "209Bi", "quadrupole_coupling_size_MHz": 130, "highest_NQR_line_MHz": 21.7}}}, "ground_state": {"method": "r²SCAN", "program": "dft", "energy_above_hull_meV_per_atom": 108, "magnetic_order": "none"}, "notes_on_the_results": {"notes": ["By Löwdin's projections, Bi's p orbital along the axis of Vzz holds 1.44 electrons, and the two across it 1.51 each on average. These counts move charge from anions to cations, so they compare only between sites with like neighbours, and to about 0.03 electron. In our tests an imbalance of under 0.2 electron followed the gradient poorly.", "At Mg and Cu, a coarser mesh of k-points may change the gradient by up to a quarter, or by 0.04 × 10²¹ V/m² where it is small.", "The remaining notes are on the crystal's structure and ground state.", "Another structure of this formula, one from the Materials Project in space group F-43m, lies 79 meV per atom below the crystal."]}, "run_times": {"this_property": ["r²SCAN single point with electric field gradients, 2 runs (6 atoms, 800 eV cutoff): 40 s (1,764 k-points) and 67 s (3,564 k-points) on 4 vCPUs (AMD EPYC).", "r²SCAN single point (6 atoms, 847 k-points): 16 s on 4 vCPUs (AMD EPYC).", "Together these used 8.2 vCPU-minutes."]}}